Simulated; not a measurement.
{"formula": "Pd6PtAu2", "space_group": "C2/m", "property": "Bader charges", "method": {"name": "r²SCAN, with Bader's analysis of the density", "program": "our DFT code", "known_error": "In our tests on over 100 crystals, our DFT code's and VASP's mean charges of an element differed by 0.01 e in the median, and by about 0.3 e at most, in perchlorates, where our DFT code's match a calculation with all the electrons."}, "notes": ["A Bader charge is not an oxidation state: in a salt it's usually smaller, and in an alloy it also counts how the atoms share the space.", "Our own script averages the atoms' charges, and gives any maximum of the density on a bond between two like atoms of a non-metal or metalloid to those atoms.", "Electrons between the atoms, as in an electride, count as an atom's unless the density has a maximum there.", "The values leave out spin–orbit coupling."], "caution": "The crystal's structure or ground state is in some doubt; see the notes after the results.", "values": {"mean_charges_e": {"Pd": 0.07, "Pt": -0.2, "Au": -0.11}, "mean_basin_volumes_Å3": {"Pd": 14.8, "Pt": 17.0, "Au": 17.1}}, "structure": {"cell": {"a": 8.869, "b": 3.957, "c": 8.415, "beta": 108.75}, "sites": [["Pd", "4i", 0.0032, 0, 0.6722], ["Pd", "4i", 0.3302, 0, 0.1076], ["Pd", "4i", 0.3391, 0, 0.7843], ["Pt", "2a", 0, 0, 0], ["Au", "4i", 0.3325, 0, 0.4416]], "relaxed_in": "r²SCAN", "starting_structure": "a calculated one from the Alexandria database"}, "ground_state": {"method": "r²SCAN", "program": "our DFT code", "energy_above_hull_meV_per_atom": 16, "magnetic_order": "ferromagnetic", "kind_of_order_is_decided_in_this_method": false}, "notes_on_the_results": {"notes": ["The remaining notes are on the crystal's structure and ground state.", "The magnetic order is undecided, since the lowest states are too close to rank with confidence. DFT often gives a metal weak moments that the real one lacks, so this one's may not be real.", "The moments vanish in a run with spin–orbit coupling, so the magnetic order that is given may exist only without it."]}, "run_times": {"this_property": ["Our DFT code, r²SCAN single point with Bader charges (9 atoms, 784 k-points, spin-polarised): 60 s on 16 vCPUs (AMD EPYC)."]}}